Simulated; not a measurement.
{"material": "amorphous SiO₂/largely crystalline HfO₂ with an oxide layer of 50% Be and 50% In", "family": "dipole layers between amorphous silica and largely crystalline hafnia", "design": {"dopant": "Be", "codopant": "In", "share": 50}, "added_cations_1e14_per_cm2": {"Be": 3.63, "In": 3.63}, "method": "Learned potentials made this structure. NEP89 quenched the two films, and PET-MAD relaxed them, and then, with every mass set to 25 u, melted the middle of the stack at 5000 K, held it at 3200 K for 4.5 ps, cooled it to 1400 K in 9 ps and then to 100 K, and relaxed it. r²SCAN at 500 eV (PAW, Γ point, dipole correction) then relaxed it for up to 12 steps, towards 0.12 eV/Å. Atoms tagged 0 stayed where the potentials put them, and those tagged 2 moved as one body. The undoped stacks' and crystalline oxides' values were calculated beforehand in the DFT code, with the same PAW files. A threshold shift is the vacuum step of a blank, which is the same stack with a layer of HfO₂, less this stack's.", "check_against_measurements": "This method missed its check: for six elements, differences between mean shifts were 0.32 V off, where 0.25 was allowed and predicting no change gives 0.44. That supports a large change's direction, and not its size. The other quantities are unchecked. No measured shift was compared for Be. No measured shift was compared for In.", "limits": "There is no silicon channel, gate metal or fixed charge, and the layer was put at the interface by hand. The potentials have no explicit long-range electrostatics. PET-MAD's energies favour large dipoles more than r²SCAN's do, so it probably exaggerates differences between layers. The slab's free faces can set its gap. The melt's height is fixed by an assumed volume for each oxide, which the added thickness mostly repeats.", "note": "This is one small glass. Its step scatters from glass to glass by 0.6 to 1.2 V, depending on the layer, so only the mean of many is a prediction. A state's shares are as the DFT code divides it among the atoms, and another division would give other shares.", "zero_of_the_shifts": "The blank only adds HfO₂ to HfO₂, which should shift nothing, yet its vacuum step lies 0.26 ± 0.05 V from that of the stack with no layer, for an unknown cause. So the zero of these shifts is unsure by about that much, and those from the blank were mostly more negative than the measured ones. This layer's mean shift is negative from the blank and positive from the stack with no layer, so the calculation doesn't show which way it moves a threshold.", "threshold_shift_of_all_cells_V": {"mean": -0.078, "standard_error": 0.077, "cells": 125, "mean_from_the_stack_with_no_layer": 0.182}, "r2SCAN": {"vacuum_step_hafnia_less_silica_eV": -1.588, "slab_gap_eV": 3.11, "highest_filled_state_shares": {"O": 0.95, "Si": 0.0, "Hf": 0.04, "Be": 0.0, "In": 0.0}, "lowest_empty_state_shares": {"O": 0.52, "Si": 0.04, "Hf": 0.05, "Be": 0.03, "In": 0.37}, "threshold_shift_V": -0.072, "largest_force_left_eV_per_angstrom": 0.06, "dopants": {"Be": {"effective_coordination_number": 3.17, "oxygen_bond_angstrom": 1.565, "share_of_its_oxygens_on_Si": 0.58, "share_of_its_oxygens_on_Hf": 0.5}, "In": {"effective_coordination_number": 4.6, "oxygen_bond_angstrom": 2.109, "share_of_its_oxygens_on_Si": 0.4, "share_of_its_oxygens_on_Hf": 0.53}}, "Si_O_Si_bridges": 43, "oxygens_on_one_Si": 10, "O_O_bonds": 0}, "structure_from_the_learned_potentials": {"cell_angstrom": [10.5, 10.5, 28.0], "elements": "O O O O O O Si O O O O Si O Si O O O O O O Si Si O O O Si O O Si Si O O Si O O O Si Si O O O Si O Si O Si O O O O O Si Si Si O O Si Si O Si O Si O Si O O O Si O O O Si O Hf Hf O O Hf O Hf Hf O O Hf O O Hf O O O O O Hf Hf Hf O O O O O O Hf O Hf O O O Hf O Hf O Hf Hf Hf O O Hf O O O O O O Hf O O O O O O O O Hf O O O Hf Hf O O Hf Hf O O Be O In O O Be O In O Be O In O O Be In O O", "tags": "011100101001001010101011100101000010110010110100011001110010010011011101122211221122222221111111222122221222111221111121211112221121122121222111111111111111111111", "positions_angstrom": [[5.513, 0.102, 5.357], [6.64, 2.215, 11.688], [10.318, 6.495, 11.875], [5.924, 7.071, 10.331], [1.048, 9.253, 6.121], [4.401, 6.578, 8.246], [4.335, 3.425, 9.522], [0.268, 1.223, 5.316], [5.194, 0.06, 11.985], [9.171, 1.807, 7.302], [7.974, 6.078, 5.188], [2.782, 5.509, 14.107], [6.774, 4.021, 6.166], [9.333, 6.546, 7.93], [9.754, 0.564, 9.597], [2.059, 8.61, 8.435], [9.781, 8.92, 10.978], [5.366, 3.629, 8.248], [9.275, 6.728, 9.525], [2.837, 3.448, 8.808], [5.015, 7.753, 9.185], [8.251, 4.642, 5.967], [4.411, 4.436, 10.777], [7.988, 7.341, 11.847], [6.346, 5.366, 12.329], [6.03, 10.327, 8.372], [4.247, 4.987, 6.204], [6.495, 0.271, 9.829], [10.263, 1.562, 8.455], [2.396, 8.713, 9.996], [8.074, 7.434, 7.375], [4.642, 2.486, 5.949], [9.298, 1.867, 5.682], [9.106, 3.44, 5.245], [0.257, 2.353, 13.931], [2.879, 0.58, 5.856], [5.72, 1.184, 10.936], [1.306, 6.089, 11.42], [4.71, 0.629, 7.831], [7.489, 8.835, 5.261], [9.712, 4.257, 15.613], [4.408, 0.924, 6.241], [2.025, 7.458, 10.944], [0.179, 2.393, 12.281], [7.22, 0.104, 7.318], [6.456, 6.943, 11.845], [5.75, 8.758, 8.134], [9.016, 5.047, 7.356], [2.831, 7.26, 6.3], [1.473, 2.741, 11.305], [1.619, 10.014, 10.571], [1.318, 0.357, 6.237], [1.547, 7.996, 7.027], [1.524, 3.538, 9.836], [1.981, 4.634, 15.263], [1.312, 5.106, 10.153], [7.268, 7.373, 5.942], [4.265, 6.544, 6.624], [3.779, 9.489, 13.81], [5.257, 3.793, 6.635], [1.049, 0.831, 7.774], [5.283, 9.549, 13.205], [5.643, 7.14, 5.981], [7.098, 10.354, 5.706], [4.514, 1.937, 10.186], [4.009, 8.732, 10.026], [0.276, 7.023, 7.31], [0.03, 10.316, 10.794], [5.753, 8.04, 12.846], [0.24, 2.983, 9.036], [8.124, 0.929, 5.044], [9.331, 7.387, 10.995], [2.093, 7.237, 18.756], [0.455, 1.889, 22.525], [0.456, 7.144, 22.523], [5.708, 3.042, 22.947], [2.77, 7.051, 14.695], [5.79, 3.504, 17.615], [9.21, 8.293, 22.948], [9.207, 9.729, 21.419], [0.485, 0.657, 18.706], [9.098, 9.961, 19.132], [2.201, 8.291, 22.949], [7.455, 7.145, 22.528], [7.455, 0.64, 20.939], [3.955, 0.639, 20.937], [2.206, 4.478, 21.426], [5.706, 8.293, 22.956], [9.206, 5.851, 22.897], [5.697, 4.711, 19.283], [8.131, 2.56, 14.332], [4.007, 4.595, 17.34], [5.643, 8.612, 17.722], [2.003, 7.984, 16.824], [7.447, 0.918, 18.847], [4.016, 7.463, 17.184], [7.459, 3.366, 21.132], [3.956, 5.891, 20.941], [0.459, 5.882, 20.944], [9.352, 7.202, 18.66], [0.457, 3.356, 21.134], [3.955, 7.142, 22.528], [5.703, 0.602, 22.893], [2.205, 9.726, 21.418], [7.483, 2.179, 17.094], [0.456, 8.606, 21.125], [2.208, 5.849, 22.898], [5.707, 4.482, 21.422], [1.743, 9.276, 15.204], [3.884, 0.729, 18.854], [2.237, 10.13, 19.353], [5.705, 9.73, 21.424], [9.21, 4.48, 21.426], [7.535, 6.141, 18.772], [5.708, 7.196, 19.119], [9.247, 4.712, 19.212], [2.59, 3.203, 16.706], [5.68, 9.936, 19.309], [2.204, 3.038, 22.955], [10.419, 1.647, 16.937], [3.956, 3.364, 21.137], [9.234, 9.952, 15.509], [2.318, 1.924, 18.297], [3.898, 6.043, 18.822], [5.631, 1.986, 18.941], [9.205, 0.599, 22.892], [3.957, 8.613, 21.139], [0.455, 0.632, 20.94], [7.468, 4.679, 17.372], [2.341, 1.638, 15.389], [7.455, 5.892, 20.944], [9.206, 1.977, 19.07], [9.015, 8.837, 17.41], [9.206, 3.041, 22.952], [5.704, 5.851, 22.896], [4.169, 10.082, 17.179], [7.456, 1.896, 22.521], [0.579, 5.858, 18.79], [7.455, 8.613, 21.137], [2.204, 0.597, 22.89], [3.955, 1.892, 22.522], [9.247, 3.398, 17.536], [2.285, 4.812, 19.394], [0.75, 4.2, 17.488], [9.574, 3.15, 14.603], [10.372, 0.783, 12.076], [4.058, 0.559, 15.359], [0.545, 9.424, 17.499], [5.982, 10.354, 14.501], [4.777, 4.769, 12.216], [4.178, 4.886, 13.628], [0.554, 0.526, 15.237], [4.568, 2.359, 16.401], [2.704, 8.521, 14.285], [0.635, 6.566, 16.655], [7.665, 0.813, 15.392], [7.341, 7.569, 17.188], [1.902, 5.465, 12.75], [0.543, 5.038, 16.021], [7.642, 3.649, 12.59], [7.251, 10.082, 17.267], [9.552, 3.496, 11.941]]}, "structure_after_r2SCAN": {"cell_angstrom": [10.5, 10.5, 28.0], "elements": "O O O O O O Si O O O O Si O Si O O O O O O Si Si O O O Si O O Si Si O O Si O O O Si Si O O O Si O Si O Si O O O O O Si Si Si O O Si Si O Si O Si O Si O O O Si O O O Si O Hf Hf O O Hf O Hf Hf O O Hf O O Hf O O O O O Hf Hf Hf O O O O O O Hf O Hf O O O Hf O Hf O Hf Hf Hf O O Hf O O O O O O Hf O O O O O O O O Hf O O O Hf Hf O O Hf Hf O O Be O In O O Be O In O Be O In O O Be In O O", "tags": "011100101001001010101011100101000010110010110100011001110010010011011101122211221122222221111111222122221222111221111121211112221121122121222111111111111111111111", "positions_angstrom": [[5.513, 0.102, 5.357], [6.614, 2.275, 11.688], [10.365, 6.462, 11.879], [6.01, 7.06, 10.279], [1.048, 9.253, 6.121], [4.401, 6.578, 8.246], [4.336, 3.423, 9.512], [0.268, 1.223, 5.316], [5.292, 0.047, 11.93], [9.171, 1.807, 7.302], [7.974, 6.078, 5.188], [2.929, 5.516, 14.016], [6.774, 4.021, 6.166], [9.333, 6.546, 7.93], [9.796, 0.58, 9.628], [2.059, 8.61, 8.435], [9.895, 8.892, 10.935], [5.366, 3.629, 8.248], [9.296, 6.701, 9.527], [2.837, 3.448, 8.808], [5.047, 7.735, 9.179], [8.251, 4.642, 5.967], [4.441, 4.456, 10.738], [8.059, 7.395, 11.831], [6.464, 5.349, 12.239], [6.03, 10.327, 8.372], [4.247, 4.987, 6.204], [6.543, 0.323, 9.796], [10.263, 1.562, 8.455], [2.437, 8.71, 9.986], [8.074, 7.434, 7.375], [4.642, 2.486, 5.949], [9.298, 1.867, 5.682], [9.106, 3.44, 5.245], [0.408, 2.396, 13.853], [2.879, 0.58, 5.856], [5.751, 1.211, 10.908], [1.352, 6.073, 11.398], [4.71, 0.629, 7.831], [7.489, 8.835, 5.261], [9.916, 4.276, 15.52], [4.408, 0.924, 6.241], [2.038, 7.456, 10.922], [0.271, 2.364, 12.219], [7.22, 0.104, 7.318], [6.547, 6.931, 11.79], [5.75, 8.758, 8.134], [9.016, 5.047, 7.356], [2.831, 7.26, 6.3], [1.546, 2.695, 11.232], [1.701, 10.032, 10.562], [1.318, 0.357, 6.237], [1.547, 7.996, 7.027], [1.525, 3.534, 9.798], [2.168, 4.651, 15.191], [1.316, 5.098, 10.13], [7.268, 7.373, 5.942], [4.265, 6.544, 6.624], [3.928, 9.501, 13.757], [5.257, 3.793, 6.635], [1.049, 0.831, 7.774], [5.422, 9.528, 13.135], [5.643, 7.14, 5.981], [7.098, 10.354, 5.706], [4.515, 1.937, 10.181], [4.047, 8.698, 10.04], [0.276, 7.023, 7.31], [0.11, 10.307, 10.786], [5.817, 7.998, 12.79], [0.231, 3.0, 9.003], [8.124, 0.929, 5.044], [9.405, 7.375, 10.987], [2.328, 7.239, 18.631], [0.708, 1.9, 22.392], [0.708, 7.155, 22.391], [5.961, 3.053, 22.814], [2.92, 7.065, 14.566], [6.031, 3.495, 17.492], [9.462, 8.305, 22.815], [9.459, 9.74, 21.287], [0.741, 0.656, 18.587], [9.329, 9.965, 18.995], [2.453, 8.302, 22.817], [7.708, 7.156, 22.396], [7.708, 0.651, 20.806], [4.208, 0.651, 20.804], [2.458, 4.489, 21.294], [5.959, 8.304, 22.823], [9.459, 5.862, 22.764], [5.945, 4.718, 19.148], [8.278, 2.596, 14.262], [4.244, 4.574, 17.222], [5.879, 8.603, 17.582], [2.226, 7.997, 16.712], [7.69, 0.908, 18.722], [4.246, 7.451, 17.048], [7.712, 3.377, 20.999], [4.208, 5.902, 20.809], [0.711, 5.894, 20.811], [9.585, 7.209, 18.555], [0.71, 3.368, 21.002], [4.208, 7.153, 22.395], [5.955, 0.613, 22.761], [2.457, 9.738, 21.286], [7.728, 2.165, 16.98], [0.708, 8.618, 20.992], [2.461, 5.86, 22.765], [5.96, 4.493, 21.29], [1.883, 9.282, 15.094], [4.134, 0.736, 18.721], [2.498, 10.128, 19.22], [5.958, 9.741, 21.291], [9.462, 4.491, 21.293], [7.769, 6.14, 18.64], [5.94, 7.203, 18.986], [9.482, 4.722, 19.094], [2.796, 3.214, 16.61], [5.921, 9.934, 19.17], [2.456, 3.05, 22.822], [10.667, 1.647, 16.838], [4.209, 3.376, 21.005], [9.456, 9.972, 15.387], [2.553, 1.929, 18.196], [4.136, 6.043, 18.685], [5.877, 1.99, 18.825], [9.457, 0.61, 22.759], [4.209, 8.624, 21.006], [0.708, 0.644, 20.807], [7.705, 4.672, 17.252], [2.55, 1.666, 15.28], [7.707, 5.903, 20.811], [9.437, 1.987, 18.97], [9.261, 8.828, 17.281], [9.459, 3.052, 22.819], [5.956, 5.862, 22.764], [4.387, 10.071, 17.053], [7.709, 1.907, 22.388], [0.809, 5.871, 18.673], [7.708, 8.624, 21.004], [2.457, 0.608, 22.758], [4.207, 1.903, 22.39], [9.475, 3.393, 17.44], [2.533, 4.815, 19.258], [0.967, 4.205, 17.39], [9.723, 3.189, 14.51], [10.466, 0.741, 12.094], [4.262, 0.576, 15.247], [0.778, 9.42, 17.406], [6.184, 10.307, 14.401], [4.906, 4.754, 12.143], [4.319, 4.885, 13.551], [0.753, 0.558, 15.105], [4.788, 2.336, 16.303], [2.832, 8.536, 14.17], [0.841, 6.584, 16.553], [7.864, 0.796, 15.272], [7.584, 7.561, 17.072], [2.003, 5.435, 12.691], [0.745, 5.042, 15.942], [7.753, 3.645, 12.515], [7.486, 10.072, 17.133], [9.631, 3.434, 11.823]]}, "run_times": ["melt and quench of 2 cells with the learned potential PET-MAD, 64 runs (162 atoms): 2,107 to 5,176 s each on 4 vCPUs (AMD EPYC, Intel Xeon).", "r²SCAN relaxation, 128 runs (162 atoms): 114 to 849 s each on 16 vCPUs (AMD EPYC, Intel Xeon).", "HSE06 single point, 4 runs (162 atoms): 663 to 802 s each on 16 vCPUs (Intel Xeon)."]}